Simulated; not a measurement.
{"formula": "LiGa3I4", "space_group": "I4/mmm", "property": "orbital make-up of the electronic states", "method": {"name": "r²SCAN+rVV10, with Löwdin's projections of the states", "program": "our DFT code", "known_error": "In our tests on 61 crystals, our DFT code and VASP agreed within 0.05 eV on a centre and 1 point on a share nine times in ten, but another choice of orbitals often changes a share by 10 to 60% of itself, and typically moves a centre by 0.1 eV, or by 0.3 for an early metal's d and 0.7 for a metal's p."}, "notes": ["Our DFT code projects the states on free atoms' orbitals, made orthogonal by Löwdin's method, and our own script averages over energy, so counts and shares are approximate.", "A shell's centre is the mean energy of the middle 80% of its filled states, over all its element's atoms, and its marks are the means around their 10% and 90% points. Its count includes its share of the bonds, so a formally empty shell has one too.", "Energies are from the valence-band top, and states are counted down to −17 eV. A shell may have gaps between its marks, so its centre is a mean and needn't be a level. Weight in a distant band can pull a mark far out, and the centre too.", "The shares of the highest filled and the lowest empty state are means over any states that are degenerate with them. Those within 0.3 eV can differ, since a flatter band nearby can outweigh that state.", "The rest of the states lies in shells that aren't named, such as most elements' outer s, or in no orbital, as between the atoms. Most metals' empty p shells aren't projected on, so their neighbours' counts and shares take in part of that weight.", "These states are calculated without spin–orbit coupling, which would split I 5p.", "The remaining notes are on the crystal's structure and ground state.", "The gap of a halide in r²SCAN+rVV10 is typically 25 to 35% too narrow, by our tests."], "values": {"filled_shells": {"Ga 4s": {"electrons_per_atom": 1.9, "centre_eV": -4.37, "lower_mark_eV": -6.4, "upper_mark_eV": -1.0}, "Ga 4p": {"electrons_per_atom": 1.1, "centre_eV": null, "lower_mark_eV": null, "upper_mark_eV": -1.9}, "I 5p": {"electrons_per_atom": 5.2, "centre_eV": -3.22, "lower_mark_eV": -5.3, "upper_mark_eV": -1.7}}, "shares_within_0.3_eV_of_the_valence_band_top_percent": {"I 5p": 48, "Ga 4s": 45, "Ga 4p": 6, "the rest": 2}, "shares_within_0.3_eV_of_the_conduction_band_bottom_percent": {"Ga 4p": 78, "I 5p": 5, "Ga 4s": 1, "the rest": 17}, "shares_of_the_highest_filled_state_percent": {"I 5p": 51, "Ga 4s": 47, "the rest": 1}, "shares_of_the_lowest_empty_state_percent": {"Ga 4p": 79, "I 5p": 3, "the rest": 18}}, "structure": {"cell": {"a": 6.417, "c": 12.709}, "sites": [["Li", "2a", 0, 0, 0], ["Ga", "2b", 0, 0, 0.5], ["Ga", "4d", 0, 0.5, 0.25], ["I", "4c", 0, 0.5, 0], ["I", "4e", 0, 0, 0.2341]], "relaxed_in": "r²SCAN+rVV10", "starting_structure": "a calculated one from the Alexandria database"}, "ground_state": {"method": "r²SCAN+rVV10", "program": "our DFT code", "energy_above_hull_meV_per_atom": 117, "magnetic_order": "none"}, "notes_on_the_results": {"notes": ["Part of Ga 4p lies far down, among the s bands, which pull its lower mark down to −13.4 eV, and can pull its centre too, which comes out at −4.83 eV, so neither is given as a value."]}, "run_times": {"this_property": ["Our DFT code, r²SCAN+rVV10 single point with density of states (8 atoms, 5×5×5 k-mesh, 10×10×10 k-mesh for the density of states): 17 s on 16 vCPUs (Intel Xeon)."]}}